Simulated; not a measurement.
{"material": "amorphous SiO₂/largely crystalline HfO₂ with an oxide layer of 75% Ga and 25% Sc", "family": "dipole layers between amorphous silica and largely crystalline hafnia", "design": {"dopant": "Sc", "codopant": "Ga", "share": 75}, "added_cations_1e14_per_cm2": {"Ga": 5.44, "Sc": 1.81}, "method": "Learned potentials made this structure. NEP89 quenched the two films, and PET-MAD relaxed them, and then, with every mass set to 25 u, melted the middle of the stack at 5000 K, held it at 3200 K for 4.5 ps, cooled it to 1400 K in 9 ps and then to 100 K, and relaxed it. r²SCAN at 500 eV (PAW, Γ point, dipole correction) then relaxed it for up to 12 steps, towards 0.12 eV/Å. Atoms tagged 0 stayed where the potentials put them, and those tagged 2 moved as one body. The undoped stacks' and crystalline oxides' values were calculated beforehand in the DFT code, with the same PAW files. A threshold shift is the vacuum step of a blank, which is the same stack with a layer of HfO₂, less this stack's.", "check_against_measurements": "This method missed its check: for six elements, differences between mean shifts were 0.32 V off, where 0.25 was allowed and predicting no change gives 0.44. That supports a large change's direction, and not its size. The other quantities are unchecked. No measured shift was compared for Ga. Measured with Sc alone, in other stacks: −0.05 V for a whole film of its oxide, with fixed charge taken out (Adachi et al., ECS Transactions 11(4), 157, 2007).", "limits": "There is no silicon channel, gate metal or fixed charge, and the layer was put at the interface by hand. The potentials have no explicit long-range electrostatics. PET-MAD's energies favour large dipoles more than r²SCAN's do, so it probably exaggerates differences between layers. The slab's free faces can set its gap. The melt's height is fixed by an assumed volume for each oxide, which the added thickness mostly repeats.", "note": "This is one small glass. Its step scatters from glass to glass by 0.6 to 1.2 V, depending on the layer, so only the mean of many is a prediction. A state's shares are as the DFT code divides it among the atoms, and another division would give other shares.", "zero_of_the_shifts": "The blank only adds HfO₂ to HfO₂, which should shift nothing, yet its vacuum step lies 0.26 ± 0.05 V from that of the stack with no layer, for an unknown cause. So the zero of these shifts is unsure by about that much, and those from the blank were mostly more negative than the measured ones.", "threshold_shift_of_all_cells_V": {"mean": 0.043, "standard_error": 0.068, "cells": 127, "mean_from_the_stack_with_no_layer": 0.308}, "r2SCAN": {"vacuum_step_hafnia_less_silica_eV": -2.559, "slab_gap_eV": 3.852, "highest_filled_state_shares": {"O": 0.95, "Si": 0.03, "Hf": 0.0, "Sc": 0.0, "Ga": 0.02}, "lowest_empty_state_shares": {"O": 0.39, "Si": 0.0, "Hf": 0.61, "Sc": 0.0, "Ga": 0.0}, "threshold_shift_V": 0.919, "largest_force_left_eV_per_angstrom": 0.12, "dopants": {"Ga": {"effective_coordination_number": 3.84, "oxygen_bond_angstrom": 1.841, "share_of_its_oxygens_on_Si": 0.53, "share_of_its_oxygens_on_Hf": 0.29}, "Sc": {"effective_coordination_number": 4.51, "oxygen_bond_angstrom": 2.092, "share_of_its_oxygens_on_Si": 0.44, "share_of_its_oxygens_on_Hf": 0.44}}, "Si_O_Si_bridges": 40, "oxygens_on_one_Si": 16, "O_O_bonds": 0}, "HSE06_on_that_structure": {"vacuum_step_hafnia_less_silica_eV": -2.7, "slab_gap_eV": 4.962}, "structure_from_the_learned_potentials": {"cell_angstrom": [10.5, 10.5, 29.0], "elements": "O O Si O Si O Si O O O O Si O Si O O Si O O O O O O Si O O O O Si O O O Si Si Si O O Si O O Si O Si O O Si Si O O Si O Si Si O Si Si O O O O O O O O O O O Si O O Si Si O O Hf Hf O O O Hf Hf O O O O Hf Hf O Hf O Hf Hf O O O O O O O Hf Hf O O O O O O O O O Hf Hf O O O Hf Hf O O Hf O Hf O O O O Hf O Hf Hf O Hf Hf O O O O O Hf O Hf O O O O Sc O O O Ga Ga O O Ga Sc O O Ga Ga O O O O Ga", "tags": "00001100111011010101000000110000100001011011001110101111010001100100101011122122111212212221211121221111211112211212122221222111222112221212122111111111111111111111", "positions_angstrom": [[2.664, 7.051, 7.673], [5.564, 3.476, 8.145], [6.219, 0.589, 7.175], [2.446, 10.055, 9.085], [1.259, 0.693, 15.19], [5.787, 0.272, 10.635], [6.163, 3.412, 6.644], [1.375, 8.033, 5.64], [5.794, 0.048, 13.391], [5.838, 8.354, 11.909], [9.427, 6.764, 9.808], [8.824, 4.387, 7.462], [5.211, 5.854, 12.385], [6.768, 0.858, 17.659], [7.292, 1.156, 8.287], [0.564, 5.707, 11.494], [5.41, 6.345, 6.151], [4.233, 6.979, 10.091], [6.736, 7.254, 5.841], [0.22, 10.202, 10.251], [0.376, 8.959, 7.892], [8.032, 5.595, 8.142], [9.531, 3.603, 8.702], [0.558, 3.048, 8.724], [3.46, 4.846, 8.723], [6.916, 9.828, 6.44], [7.717, 2.09, 10.707], [6.38, 0.213, 16.22], [0.179, 8.973, 6.294], [4.008, 6.889, 5.457], [3.392, 2.081, 8.745], [5.607, 4.732, 5.827], [0.571, 4.064, 11.647], [7.649, 8.38, 6.632], [3.836, 6.4, 8.6], [9.908, 4.815, 6.322], [5.872, 1.86, 6.178], [9.533, 9.777, 11.244], [5.21, 6.528, 7.749], [1.297, 7.838, 10.107], [8.957, 0.346, 14.003], [7.77, 8.082, 8.243], [5.491, 6.946, 11.155], [6.827, 6.554, 10.314], [9.162, 8.438, 5.995], [3.307, 0.58, 8.122], [7.962, 6.79, 9.184], [8.165, 9.494, 14.371], [9.666, 3.643, 12.296], [0.934, 4.253, 6.216], [1.818, 3.746, 12.609], [4.21, 3.451, 9.008], [7.232, 0.772, 9.958], [7.72, 2.173, 17.479], [1.102, 9.242, 9.303], [5.253, 9.917, 11.931], [0.987, 2.714, 5.595], [4.596, 3.398, 10.572], [1.383, 4.032, 7.746], [1.86, 5.415, 5.583], [4.829, 0.07, 7.871], [0.973, 3.25, 10.268], [8.176, 9.986, 10.376], [2.594, 0.757, 6.667], [7.766, 3.491, 6.663], [7.988, 1.685, 13.937], [0.278, 0.039, 5.787], [2.464, 6.873, 6.053], [3.671, 9.72, 11.978], [0.528, 1.597, 7.976], [0.065, 7.103, 10.882], [1.073, 1.298, 6.446], [2.288, 2.17, 18.32], [5.004, 5.374, 17.853], [8.861, 5.237, 19.368], [2.485, 8.754, 23.123], [1.015, 8.757, 21.729], [1.662, 10.342, 16.49], [8.986, 8.765, 21.522], [2.487, 1.752, 23.122], [8.817, 8.78, 19.217], [7.594, 0.156, 18.89], [7.713, 7.03, 19.585], [1.339, 0.006, 23.543], [10.02, 0.142, 19.832], [2.486, 5.25, 23.12], [10.403, 3.504, 22.007], [2.544, 10.305, 19.343], [7.74, 5.256, 23.107], [3.784, 7.003, 23.492], [5.149, 7.005, 22.017], [3.844, 1.59, 19.415], [3.783, 0.003, 23.498], [7.552, 3.565, 19.575], [0.069, 8.77, 18.144], [6.236, 7.14, 15.614], [8.986, 1.755, 21.525], [10.139, 0.649, 15.049], [1.018, 5.253, 21.724], [5.147, 0.004, 22.019], [3.753, 5.416, 19.41], [1.828, 7.641, 13.623], [4.973, 10.422, 19.935], [1.666, 2.276, 15.547], [3.732, 8.758, 21.537], [7.556, 5.297, 17.702], [10.195, 6.894, 19.846], [4.66, 3.529, 19.751], [5.365, 1.675, 18.049], [6.261, 8.756, 21.723], [5.15, 3.504, 22.016], [1.069, 3.554, 17.298], [10.12, 3.55, 19.893], [6.264, 1.753, 21.73], [10.259, 5.19, 17.757], [10.405, 7.005, 22.005], [3.875, 8.757, 19.459], [9.036, 7.008, 23.475], [6.593, 0.002, 23.541], [7.738, 8.756, 23.108], [8.989, 5.257, 21.522], [6.479, 7.032, 17.94], [1.339, 3.505, 23.543], [9.035, 0.007, 23.485], [3.735, 1.751, 21.536], [10.322, 1.932, 17.819], [0.943, 0.23, 18.26], [2.183, 4.912, 18.307], [7.741, 1.754, 23.112], [10.401, 0.007, 22.01], [3.784, 3.5, 23.492], [6.326, 9.149, 14.976], [8.906, 1.977, 19.335], [6.264, 5.256, 21.722], [6.594, 3.508, 23.538], [1.342, 7.002, 23.538], [5.051, 7.035, 19.88], [9.034, 3.506, 23.478], [0.963, 6.83, 18.196], [3.735, 5.251, 21.536], [6.269, 3.722, 17.923], [1.017, 1.756, 21.728], [6.595, 7.006, 23.536], [4.714, 8.304, 17.639], [9.545, 0.287, 12.5], [6.028, 2.161, 14.438], [7.751, 8.481, 17.529], [2.036, 7.35, 16.545], [9.828, 8.26, 11.795], [8.131, 2.757, 12.309], [2.839, 9.162, 13.5], [4.233, 8.919, 14.831], [3.815, 6.06, 15.16], [1.934, 6.392, 14.876], [5.539, 5.356, 14.724], [6.025, 3.646, 15.838], [6.538, 3.526, 13.002], [4.895, 4.005, 12.171], [3.858, 7.682, 16.128], [1.457, 4.701, 15.424], [2.028, 0.254, 13.885], [2.52, 7.2, 19.406], [4.199, 3.438, 13.872], [2.347, 3.463, 14.27]]}, "structure_after_r2SCAN": {"cell_angstrom": [10.5, 10.5, 29.0], "elements": "O O Si O Si O Si O O O O Si O Si O O Si O O O O O O Si O O O O Si O O O Si Si Si O O Si O O Si O Si O O Si Si O O Si O Si Si O Si Si O O O O O O O O O O O Si O O Si Si O O Hf Hf O O O Hf Hf O O O O Hf Hf O Hf O Hf Hf O O O O O O O Hf Hf O O O O O O O O O Hf Hf O O O Hf Hf O O Hf O Hf O O O O Hf O Hf Hf O Hf Hf O O O O O Hf O Hf O O O O Sc O O O Ga Ga O O Ga Sc O O Ga Ga O O O O Ga", "tags": "00001100111011010101000000110000100001011011001110101111010001100100101011122122111212212221211121221111211112211212122221222111222112221212122111111111111111111111", "positions_angstrom": [[2.664, 7.051, 7.673], [5.564, 3.476, 8.145], [6.219, 0.589, 7.175], [2.446, 10.055, 9.085], [1.309, 0.886, 14.94], [5.824, 0.433, 10.517], [6.163, 3.412, 6.644], [1.375, 8.033, 5.64], [5.831, 0.252, 13.215], [5.802, 8.505, 11.812], [9.426, 6.794, 9.808], [8.824, 4.387, 7.462], [5.249, 5.98, 12.332], [6.738, 1.284, 17.361], [7.292, 1.156, 8.287], [0.51, 5.774, 11.51], [5.41, 6.345, 6.151], [4.221, 7.034, 10.067], [6.736, 7.254, 5.841], [0.222, 10.237, 10.229], [0.376, 8.959, 7.892], [8.032, 5.595, 8.142], [9.531, 3.603, 8.702], [0.558, 3.048, 8.724], [3.46, 4.846, 8.723], [6.916, 9.828, 6.44], [7.852, 2.158, 10.654], [6.319, 0.686, 15.913], [0.179, 8.973, 6.294], [4.008, 6.889, 5.457], [3.392, 2.081, 8.745], [5.607, 4.732, 5.827], [0.668, 4.145, 11.602], [7.649, 8.38, 6.632], [3.836, 6.4, 8.6], [9.908, 4.815, 6.322], [5.872, 1.86, 6.178], [9.536, 9.839, 11.225], [5.21, 6.528, 7.749], [1.289, 7.875, 10.111], [8.994, 0.48, 13.939], [7.77, 8.082, 8.243], [5.496, 7.073, 11.094], [6.832, 6.616, 10.304], [9.162, 8.438, 5.995], [3.307, 0.58, 8.122], [7.972, 6.798, 9.17], [8.138, 9.663, 14.274], [9.862, 3.626, 12.383], [0.934, 4.253, 6.216], [2.05, 3.999, 12.413], [4.21, 3.451, 9.008], [7.297, 0.854, 9.924], [7.706, 2.585, 17.179], [1.097, 9.265, 9.29], [5.27, 10.092, 11.784], [0.987, 2.714, 5.595], [4.62, 3.381, 10.558], [1.383, 4.032, 7.746], [1.86, 5.415, 5.583], [4.829, 0.07, 7.871], [0.992, 3.275, 10.253], [8.171, 10.04, 10.388], [2.594, 0.757, 6.667], [7.766, 3.491, 6.663], [8.079, 1.847, 13.879], [0.278, 0.039, 5.787], [2.464, 6.873, 6.053], [3.687, 9.965, 11.722], [0.528, 1.597, 7.976], [0.049, 7.17, 10.884], [1.073, 1.298, 6.446], [2.26, 2.599, 17.961], [4.955, 5.799, 17.497], [8.85, 5.674, 18.983], [2.478, 9.201, 22.725], [1.007, 9.204, 21.332], [1.898, 10.632, 16.246], [8.978, 9.212, 21.124], [2.48, 2.199, 22.725], [8.774, 9.23, 18.82], [7.575, 0.585, 18.59], [7.718, 7.483, 19.206], [1.332, 0.452, 23.146], [10.017, 0.56, 19.459], [2.479, 5.697, 22.723], [10.395, 3.95, 21.61], [2.498, 10.758, 19.034], [7.732, 5.702, 22.709], [3.777, 7.45, 23.095], [5.142, 7.451, 21.619], [3.802, 2.027, 19.047], [3.776, 0.45, 23.1], [7.565, 3.994, 19.257], [0.002, 9.196, 17.725], [6.223, 7.422, 15.377], [8.978, 2.201, 21.127], [10.187, 0.683, 15.015], [1.01, 5.7, 21.326], [5.14, 0.451, 21.622], [3.696, 5.866, 19.025], [1.84, 7.832, 13.219], [4.953, 10.853, 19.536], [1.61, 2.495, 15.255], [3.724, 9.205, 21.139], [7.514, 5.719, 17.387], [10.193, 7.328, 19.461], [4.634, 3.975, 19.381], [5.349, 2.115, 17.735], [6.254, 9.202, 21.326], [5.143, 3.95, 21.619], [1.017, 3.952, 16.964], [10.146, 3.983, 19.482], [6.256, 2.199, 21.333], [10.206, 5.621, 17.352], [10.397, 7.451, 21.608], [3.839, 9.211, 19.053], [9.029, 7.454, 23.077], [6.586, 0.449, 23.144], [7.731, 9.202, 22.711], [8.982, 5.703, 21.124], [6.424, 7.436, 17.598], [1.332, 3.951, 23.146], [9.027, 0.454, 23.088], [3.728, 2.198, 21.139], [10.297, 2.311, 17.443], [0.934, 0.632, 17.878], [2.109, 5.334, 17.99], [7.734, 2.2, 22.715], [10.394, 0.454, 21.612], [3.776, 3.947, 23.095], [6.282, 9.45, 14.84], [8.91, 2.401, 18.963], [6.256, 5.702, 21.325], [6.587, 3.955, 23.14], [1.334, 7.448, 23.14], [5.027, 7.492, 19.489], [9.027, 3.953, 23.08], [0.915, 7.247, 17.786], [3.728, 5.697, 21.139], [6.238, 4.146, 17.637], [1.01, 2.202, 21.33], [6.588, 7.453, 23.139], [4.661, 8.731, 17.235], [9.604, 0.382, 12.454], [6.11, 2.396, 14.314], [7.597, 8.976, 17.164], [1.934, 7.668, 16.105], [9.791, 8.322, 11.784], [8.263, 2.864, 12.231], [2.806, 9.381, 13.174], [4.202, 9.18, 14.506], [3.797, 6.338, 14.885], [1.948, 6.596, 14.48], [5.568, 5.668, 14.491], [6.073, 4.013, 15.612], [6.661, 3.681, 12.837], [4.99, 4.122, 12.067], [3.759, 7.986, 15.796], [1.5, 4.933, 15.139], [1.964, 0.45, 13.583], [2.499, 7.662, 18.958], [4.305, 3.552, 13.764], [2.463, 3.626, 14.078]]}, "run_times": ["melt and quench of 2 cells with the learned potential PET-MAD, 64 runs (164 atoms): 2,055 to 5,384 s each on 4 vCPUs (AMD EPYC, Intel Xeon).", "r²SCAN relaxation, 128 runs (164 atoms): 103 to 858 s each on 16 vCPUs (AMD EPYC, Intel Xeon).", "HSE06 single point, 4 runs (164 atoms): 388 to 704 s each on 16 vCPUs (AMD EPYC, Intel Xeon)."]}